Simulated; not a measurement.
{"formula": "CsLiCuBr4", "space_group": "P-1", "property": "refractive index and optical absorption", "method": {"name": "r²SCAN+rVV10 by independent particles, moved to HSE06's gap, without excitons, local fields, phonons or spin–orbit coupling", "program": "dft", "known_error": "We have no test on magnets, and in our tests on 54 other crystals with direct gaps over 1.2 eV, it missed the refractive index measured below the gap by 3% on average."}, "notes": ["The onsets share the error of HSE06's gap. In our tests on 44 magnetic insulators of 3d metals, HSE06 missed the measured gap, mostly an edge of absorption, by 0.7 eV on average, and was usually too wide.", "The remaining notes are on the crystal's structure and ground state.", "Without a U, the gap in r²SCAN+rVV10 of a compound with moments on an open d shell can be several times too narrow.", "r²SCAN+rVV10 can choose the wrong magnetic order, or give one to a crystal that really has none."], "caution": "Some of these results are doubtful; see the notes after them.", "structure": {"cell": {"a": 6.551, "b": 7.549, "c": 9.214, "alpha": 105.27, "beta": 106.14, "gamma": 94.51}, "sites": [["Cs", "2i", 0.2149, 0.1836, 0.3749], ["Li", "2i", 0.1728, 0.3663, 0.8552], ["Cu", "2i", 0.3548, 0.6911, 0.2012], ["Br", "2i", 0.0726, 0.7597, 0.0103], ["Br", "2i", 0.1664, 0.6736, 0.389], ["Br", "2i", 0.3571, 0.0765, 0.7705], ["Br", "2i", 0.454, 0.5596, 0.7889]], "relaxed_in": "r²SCAN+rVV10", "starting_structure": "a calculated one from the Alexandria database"}, "values": {"refractive_index_at_long_wavelengths": 1.9, "electronic_permittivity": 3.59, "refractive_index_at_589_nm": 2.37, "refractive_index_at_589_nm_by_polarisation": {"at 28° from a": 2.2, "at 42° from c": 2.33, "at 34° from b": 2.58}, "birefringence_at_long_wavelengths": 0.07, "birefringence_at_589_nm": 0.378, "abbe_number": null, "onset_of_direct_absorption_at_1_per_μm_eV": 2.1, "onset_above_band_gap_eV": 0.03, "onset_of_direct_absorption_at_10_per_μm_eV": 2.2, "direct_absorption_at_589_nm_per_μm": 1.0, "efficiency_of_an_ideal_solar_cell_0.5_μm_thick_by_direct_absorption_percent": 20.1}, "ground_state": {"method": "r²SCAN+rVV10", "program": "dft", "energy_above_hull_meV_per_atom": 46, "magnetic_order": "antiferromagnetic"}, "notes_on_the_results": {"notes": ["Every transition is moved up by 1.30 eV, which makes the least direct gap 2.10 eV, as in HSE06. The band gap in HSE06 is 2.07 eV, and without phonons nothing is absorbed between the two.", "The transition across r²SCAN+rVV10's least direct gap is weak: its Kane energy 2|p|²/m is 0.03 eV, as a mean over polarisations. No transition at that point up to 3.0 eV higher has a mean Kane energy of 1 eV.", "The polarisations' onsets lie close together: their spread, from where one reaches 1 per μm to where all do, is 0.05 eV.", "Up to 9 eV, the mean ε₂, smoothed by 0.1 eV, has 5 peaks, of which the lowest in energy and the most prominent are 2.3 at 2.3 eV, 1.6 at 2.9 eV, 1.8 at 4.8 eV and 0.80 at 5.9 eV.", "Light of 589 nm lies above the direct gap, so the index there is the real part of a complex one, which we haven't tested and which can change fast with the wavelength. The mean index doesn't rise from 656 nm to 486, where it is 2.09 and 1.84, so it has no Abbe number.", "The mean indices, the absorption, its onsets and the efficiency are from n and k averaged over the three principal polarisations, whose permittivities are the eigenvalues of the complex tensor. The electronic permittivity is the mean of those eigenvalues in the static limit, and so needn't be the mean index squared. At 589 nm the three polarisations have indices of 2.20, 2.34 and 2.57, and coefficients 4πk/λ of 0.07, 1.6 and 1.5 per μm. Where the polarisations differ much, a real film or powder can be far from their mean, depending on its grains' size and orientation.", "Sunlight (AM1.5G) offers 13.1 mA/cm² above the band gap of 2.07 eV, of which a film 500 nm thick on a mirror, with no reflection at its front, absorbs 12.3. With only the radiative loss of a perfect absorber with that gap, a film's efficiency would be 20.1%. That is as uncertain as the absorption near the edge.", "The shift exceeds the gap that it corrects, so the strength of the absorption near the edge is uncertain. Where that absorption is strong, the index is uncertain too, even at long wavelengths. In a magnet one shift for all transitions is crude, and those within an ion's own shell, which colour many such crystals, are missing.", "The remaining notes are on the crystal's structure and ground state.", "The crystal's relaxation began in space group P2_1/m with 14 atoms in the primitive cell, and didn't keep that symmetry."]}, "run_times": {"this_property": ["HSE06 single point with band energies (28 atoms, 12 k-points, bands at 8 k-points, spin-polarised): 7.7 min on 32 vCPUs (Intel Xeon).", "PBEsol+U single point (28 atoms, 8 k-points, spin-polarised): 25 s on 4 vCPUs (Intel Xeon).", "PBEsol+U single point (28 atoms, 8 k-points, spin-polarised): 9 s on 16 vCPUs (Intel Xeon).", "PBEsol+U search for the lowest filling of the orbitals (28 atoms, 8 k-points, spin-polarised, light settings): 3.1 min on 4 vCPUs (Intel Xeon).", "HSE06 single point with band energies (28 atoms, 12 k-points, bands at 8 k-points, spin-polarised): 19 min on 32 vCPUs (Intel Xeon).", "r²SCAN+rVV10 single point with independent-particle optics, 2 runs (28 atoms, 48 k-points, spin-polarised): 82 s (1 k-point for the optics, 44 empty bands) and 2.0 h (146 empty bands, k·p interpolation between the k-points) on 16 vCPUs (Intel Xeon).", "Together these used 47 vCPU-hours."]}}